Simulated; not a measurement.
{"material": "Pb(001) on MoB₂(10−14) (rhombohedral MoB₂ structure)", "family": "metal films on borides", "design": {"metal": "Pb(001)", "substrate": "MoB2(10-14)"}, "interface": "Pb(001) on MoB₂(10−14) (rhombohedral MoB₂ structure)", "metal_structure": "fcc", "model": "A clean film on a clean face, at 0 K. It is strained to a common cell with at least six of its atoms to a layer, and never to a smaller one or a multiple of that, even where the two lattices match, so it usually meets the face at many different sites. The work of adhesion is the work to part them, or twice the metal's surface energy if that is less. The contact angle follows from it by the Young–Dupré equation.", "method": "r²SCAN+rVV10 with PAW at 450 eV, in the DFT code. The learned potential PET-MAD searched for the face's reconstruction and the film's placing, and DFT relaxed the lowest that it found, with the ceramic's lower half held and the film's outer layers rigid. There is no dipole correction. Each material's crystal and surface energy, and an insulator's band edges, were calculated once beforehand, and aren't among this design's timed runs.", "check_against_measurements": {"summary": "The work of adhesion was compared with published wetting, mostly read at second hand (Samsonov 1973, Passerone 2006 and 2007, and others). Nearly all is of liquid drops, whose works were divided by 0.78, the median ratio of the liquids' measured tensions to the calculated surface energies. On 18 pairs, changes were 1.21 J/m² off, against 1.36 for predicting none. All 18 were calculated to wet fully, though 13 were measured at over 90°, perhaps on oxidised faces. Each value is then twice the metal's surface energy, whatever the substrate. With one disputed pair, Cu on TiB₂, the method is no better than predicting no change. The height is unchecked. Those pairs are all on TiB₂, ZrB₂ and HfB₂, so the other borides are unchecked, as are films of Sb, Bi and compounds.", "properties": {"work of adhesion": {"bar": "missed, with an error in a change of 1.21 J/m² where at most 0.45 was allowed, and 55% of signs right where 80% were needed", "least_change_taken_as_resolved": "1.3 J/m²"}}}, "known_limit": "The work to part is the strained film's, while the metal's surface energy is the unstrained one. The contact angle, the cap on the work of adhesion and any interface energy therefore mix the two, and may be biased where the strain changes the film's area by over 5%, as it does in this cell. The size of that bias wasn't calculated.", "caution": "Some of these results are doubtful; see the notes after them.", "work_of_adhesion_J_per_m2": 0.93, "work_to_part_J_per_m2": 1.53, "work_to_part_before_sides_relax_J_per_m2": 1.87, "work_to_part_by_PET_MAD_J_per_m2": 1.16, "given_back_as_sides_relax_J_per_m2": {"film": 0.24, "ceramic": 0.1}, "contact_angle_degrees": 0, "metal_surface_energy_J_per_m2": 0.47, "ceramic_surface_energy_mean_of_both_faces_J_per_m2": 2.72, "first_layer_above_highest_ceramic_atom_angstrom": 2.21, "first_layer_to_nearest_ceramic_atom": {"Pb–B": {"least_angstrom": 2.56, "mean_angstrom": 2.77, "film_atoms": 9, "film_atoms_near_the_least": 7, "near_means_within_angstrom": 0.35}, "Pb–Mo": {"least_angstrom": 2.89, "mean_angstrom": 3.02, "film_atoms": 9, "film_atoms_near_the_least": 9, "near_means_within_angstrom": 0.35}}, "in_the_top_angstrom_of_a_cell_of_the_bare_face": "4 B and 2 Mo", "area_angstrom2": 116.9, "film_principal_strains": [0.0672, -0.008], "angle_as_laid_between_film_shortest_in_plane_bond_and_face_shortest_repeat_degrees": 44.1, "k_mesh": [3, 2, 1], "crystals": ["MoB₂ is indexed in R-3m, with a = 3.010 Å, c = 20.848 Å, as DFT relaxed it. It started from the Materials Project's entry mp-2331, which PET-MAD relaxed first."], "structure_relaxed_by_PET_MAD": {"cell_angstrom": [[-8.332, 0.0, 0.0], [-2.897, -14.032, 0.0], [0.0, 0.0, 28.715]], "elements": ["B", "B", "B", "B", "B", "Mo", "Mo", "Mo", "Mo", "Mo", "B", "B", "B", "B", "B", "B", "B", "B", "B", "B", "Mo", "Mo", "Mo", "Mo", "Mo", "B", "B", "B", "B", "B", "B", "B", "B", "B", "B", "Mo", "Mo", "Mo", "Mo", "Mo", "B", "B", "B", "B", "B", "B", "B", "B", "B", "B", "Mo", "Mo", "Mo", "Mo", "Mo", "B", "B", "B", "B", "B", "B", "B", "B", "B", "B", "Mo", "Mo", "Mo", "Mo", "Mo", "B", "B", "B", "B", "B", "B", "B", "B", "B", "B", "Mo", "Mo", "Mo", "Mo", "Mo", "B", "B", "B", "B", "B", "B", "B", "B", "B", "B", "Mo", "Mo", "Mo", "Mo", "Mo", "B", "B", "B", "B", "B", "B", "B", "B", "B", "B", "Mo", "Mo", "Mo", "Mo", "Mo", "B", "B", "B", "B", "B", "Pb", "Pb", "Pb", "Pb", "Pb", "Pb", "Pb", "Pb", "Pb", "Pb", "Pb", "Pb", "Pb", "Pb", "Pb", "Pb", "Pb", "Pb", "Pb", "Pb", "Pb", "Pb", "Pb", "Pb", "Pb", "Pb", "Pb", "Pb", "Pb", "Pb", "Pb", "Pb", "Pb", "Pb", "Pb", "Pb"], "positions_angstrom": [[-5.729, -11.9, 5.642], [-6.816, -9.094, 5.642], [-7.903, -6.287, 5.642], [-1.745, -0.674, 5.642], [-8.99, -3.481, 5.642], [-4.7, -9.889, 5.605], [-5.787, -7.082, 5.605], [-6.874, -4.276, 5.605], [-3.613, -12.695, 5.605], [-7.961, -1.469, 5.605], [-9.796, -13.476, 5.5], [-2.551, -10.67, 5.5], [-3.638, -7.864, 5.5], [-5.812, -2.251, 5.5], [-4.725, -5.057, 5.5], [-9.852, -11.884, 6.03], [-2.606, -9.078, 6.03], [-3.693, -6.271, 6.03], [-5.867, -0.658, 6.03], [-4.78, -3.465, 6.03], [-7.754, -12.686, 6.47], [-8.841, -9.879, 6.47], [-1.596, -7.073, 6.47], [-3.77, -1.46, 6.47], [-2.683, -4.266, 6.47], [-6.653, -10.644, 6.341], [-7.74, -7.838, 6.341], [-8.827, -5.031, 6.341], [-5.566, -13.451, 6.341], [-1.581, -2.225, 6.341], [-5.335, -10.135, 7.714], [-6.422, -7.328, 7.714], [-7.509, -4.522, 7.714], [-4.248, -12.941, 7.714], [-8.596, -1.716, 7.714], [-10.366, -13.698, 7.805], [-3.121, -10.891, 7.805], [-4.208, -8.085, 7.805], [-6.382, -2.472, 7.805], [-5.295, -5.278, 7.805], [-9.255, -11.654, 7.842], [-2.01, -8.847, 7.842], [-3.097, -6.041, 7.842], [-5.271, -0.428, 7.842], [-4.184, -3.234, 7.842], [-8.352, -12.918, 8.647], [-9.439, -10.111, 8.647], [-2.194, -7.305, 8.647], [-4.368, -1.692, 8.647], [-3.281, -4.498, 8.647], [-7.199, -10.857, 8.709], [-8.286, -8.051, 8.709], [-9.373, -5.244, 8.709], [-6.112, -13.664, 8.709], [-2.128, -2.438, 8.709], [-4.969, -11.607, 8.776], [-6.056, -8.801, 8.776], [-7.143, -5.994, 8.776], [-0.985, -0.382, 8.776], [-8.23, -3.188, 8.776], [-10.946, -13.922, 10.057], [-3.698, -11.113, 10.057], [-4.782, -8.309, 10.062], [-6.959, -2.701, 10.057], [-5.869, -5.506, 10.059], [-9.803, -11.863, 10.135], [-2.56, -9.058, 10.134], [-3.644, -6.256, 10.134], [-5.819, -0.642, 10.132], [-4.728, -3.448, 10.136], [-7.566, -12.617, 10.202], [-8.647, -9.804, 10.191], [-9.735, -7.001, 10.196], [-3.58, -1.386, 10.204], [-2.484, -4.194, 10.192], [-7.771, -11.084, 11.002], [-8.856, -8.27, 11.002], [-1.607, -5.472, 11.003], [-6.69, -13.887, 11.018], [-2.698, -2.657, 11.005], [-5.548, -11.829, 11.058], [-6.63, -9.023, 11.063], [-7.717, -6.221, 11.065], [-1.561, -0.605, 11.073], [-8.804, -3.41, 11.073], [-3.341, -12.592, 11.107], [-4.423, -9.779, 11.12], [-5.505, -6.981, 11.12], [-7.699, -1.372, 11.107], [-6.602, -4.171, 11.108], [-10.408, -12.091, 12.433], [-3.142, -9.29, 12.458], [-4.224, -6.482, 12.464], [-6.43, -0.885, 12.372], [-5.326, -3.693, 12.436], [-8.206, -12.866, 12.438], [-9.272, -10.053, 12.394], [-2.042, -7.253, 12.42], [-4.217, -1.636, 12.439], [-3.113, -4.433, 12.389], [-7.11, -10.828, 12.674], [-8.212, -8.026, 12.704], [-9.304, -5.231, 12.708], [-6.049, -13.633, 12.714], [-2.029, -2.4, 12.682], [-6.161, -12.063, 13.337], [-7.256, -9.267, 13.346], [-8.349, -6.473, 13.37], [-2.179, -0.838, 13.346], [-1.096, -3.667, 13.355], [-5.074, -10.053, 13.276], [-6.174, -7.217, 13.281], [-7.246, -4.474, 13.268], [-4.02, -12.809, 13.267], [-8.315, -1.614, 13.315], [-10.179, -13.619, 13.235], [-2.872, -10.798, 13.296], [-3.966, -7.996, 13.309], [-6.178, -2.411, 13.25], [-5.041, -5.185, 13.296], [-3.387, -3.264, 15.134], [-5.613, -5.628, 15.803], [-6.342, -8.852, 15.887], [-8.676, -11.181, 15.11], [-8.659, -14.668, 15.107], [-8.313, -3.549, 15.868], [-10.279, -7.539, 15.422], [-3.645, -10.906, 15.815], [-4.289, -14.235, 15.832], [-0.878, -1.872, 18.53], [-2.427, -5.131, 17.972], [-3.982, -8.102, 18.295], [-5.738, -11.28, 18.407], [-7.19, -14.283, 18.187], [-5.765, -3.284, 18.338], [-7.632, -6.456, 18.332], [-9.082, -9.558, 18.188], [-10.367, -12.831, 18.266], [-3.402, -2.641, 20.738], [-4.971, -5.759, 20.738], [-6.541, -8.877, 20.738], [-8.111, -11.995, 20.738], [-9.68, -15.114, 20.738], [-8.353, -4.2, 20.738], [-9.922, -7.318, 20.738], [-3.16, -10.436, 20.738], [-4.729, -13.555, 20.738], [-0.926, -1.861, 23.215], [-2.496, -4.979, 23.215], [-4.066, -8.098, 23.215], [-5.635, -11.216, 23.215], [-7.205, -14.334, 23.215], [-5.877, -3.42, 23.215], [-7.447, -6.538, 23.215], [-9.016, -9.657, 23.215], [-10.586, -12.775, 23.215]]}, "structure_relaxed_by_DFT": {"cell_angstrom": [[-8.332, 0.0, 0.0], [-2.897, -14.032, 0.0], [0.0, 0.0, 28.715]], "elements": ["B", "B", "B", "B", "B", "Mo", "Mo", "Mo", "Mo", "Mo", "B", "B", "B", "B", "B", "B", "B", "B", "B", "B", "Mo", "Mo", "Mo", "Mo", "Mo", "B", "B", "B", "B", "B", "B", "B", "B", "B", "B", "Mo", "Mo", "Mo", "Mo", "Mo", "B", "B", "B", "B", "B", "B", "B", "B", "B", "B", "Mo", "Mo", "Mo", "Mo", "Mo", "B", "B", "B", "B", "B", "B", "B", "B", "B", "B", "Mo", "Mo", "Mo", "Mo", "Mo", "B", "B", "B", "B", "B", "B", "B", "B", "B", "B", "Mo", "Mo", "Mo", "Mo", "Mo", "B", "B", "B", "B", "B", "B", "B", "B", "B", "B", "Mo", "Mo", "Mo", "Mo", "Mo", "B", "B", "B", "B", "B", "B", "B", "B", "B", "B", "Mo", "Mo", "Mo", "Mo", "Mo", "B", "B", "B", "B", "B", "Pb", "Pb", "Pb", "Pb", "Pb", "Pb", "Pb", "Pb", "Pb", "Pb", "Pb", "Pb", "Pb", "Pb", "Pb", "Pb", "Pb", "Pb", "Pb", "Pb", "Pb", "Pb", "Pb", "Pb", "Pb", "Pb", "Pb", "Pb", "Pb", "Pb", "Pb", "Pb", "Pb", "Pb", "Pb", "Pb"], "positions_angstrom": [[-5.729, -11.9, 5.642], [-6.816, -9.094, 5.642], [-7.903, -6.287, 5.642], [-1.745, -0.674, 5.642], [-8.99, -3.481, 5.642], [-4.7, -9.889, 5.605], [-5.787, -7.082, 5.605], [-6.874, -4.276, 5.605], [-3.613, -12.695, 5.605], [-7.961, -1.469, 5.605], [-9.796, -13.476, 5.5], [-2.551, -10.67, 5.5], [-3.638, -7.864, 5.5], [-5.812, -2.251, 5.5], [-4.725, -5.057, 5.5], [-9.852, -11.884, 6.03], [-2.606, -9.078, 6.03], [-3.693, -6.271, 6.03], [-5.867, -0.658, 6.03], [-4.78, -3.465, 6.03], [-7.754, -12.686, 6.47], [-8.841, -9.879, 6.47], [-1.596, -7.073, 6.47], [-3.77, -1.46, 6.47], [-2.683, -4.266, 6.47], [-6.653, -10.644, 6.341], [-7.74, -7.838, 6.341], [-8.827, -5.031, 6.341], [-5.566, -13.451, 6.341], [-1.581, -2.225, 6.341], [-5.335, -10.135, 7.714], [-6.422, -7.328, 7.714], [-7.509, -4.522, 7.714], [-4.248, -12.941, 7.714], [-8.596, -1.716, 7.714], [-10.366, -13.698, 7.805], [-3.121, -10.891, 7.805], [-4.208, -8.085, 7.805], [-6.382, -2.472, 7.805], [-5.295, -5.278, 7.805], [-9.255, -11.654, 7.842], [-2.01, -8.847, 7.842], [-3.097, -6.041, 7.842], [-5.271, -0.428, 7.842], [-4.184, -3.234, 7.842], [-8.352, -12.918, 8.647], [-9.439, -10.111, 8.647], [-2.194, -7.305, 8.647], [-4.368, -1.692, 8.647], [-3.281, -4.498, 8.647], [-7.199, -10.857, 8.709], [-8.286, -8.051, 8.709], [-9.373, -5.244, 8.709], [-6.112, -13.664, 8.709], [-2.128, -2.438, 8.709], [-4.969, -11.607, 8.776], [-6.056, -8.801, 8.776], [-7.143, -5.994, 8.776], [-0.985, -0.382, 8.776], [-8.23, -3.188, 8.776], [-10.969, -13.928, 10.038], [-3.721, -11.121, 10.041], [-4.805, -8.314, 10.045], [-6.983, -2.706, 10.038], [-5.896, -5.513, 10.042], [-9.815, -11.872, 10.122], [-2.567, -9.062, 10.125], [-3.653, -6.255, 10.129], [-5.836, -0.645, 10.12], [-4.745, -3.445, 10.121], [-7.589, -12.624, 10.188], [-8.671, -9.812, 10.183], [-9.759, -7.007, 10.189], [-3.603, -1.391, 10.19], [-2.511, -4.202, 10.19], [-7.779, -11.081, 10.97], [-8.865, -8.275, 10.985], [-1.618, -5.469, 10.989], [-6.696, -13.887, 10.994], [-2.704, -2.658, 10.974], [-5.569, -11.838, 11.025], [-6.648, -9.027, 11.031], [-7.743, -6.228, 11.036], [-1.579, -0.607, 11.043], [-8.819, -3.418, 11.044], [-3.349, -12.595, 11.096], [-4.433, -9.78, 11.111], [-5.516, -6.983, 11.112], [-7.711, -1.373, 11.095], [-6.608, -4.172, 11.097], [-10.416, -12.106, 12.41], [-3.146, -9.288, 12.435], [-4.23, -6.476, 12.438], [-6.438, -0.877, 12.343], [-5.339, -3.68, 12.414], [-8.207, -12.858, 12.412], [-9.268, -10.059, 12.384], [-2.033, -7.246, 12.413], [-4.217, -1.628, 12.414], [-3.114, -4.416, 12.39], [-7.083, -10.817, 12.61], [-8.202, -8.017, 12.668], [-9.303, -5.222, 12.694], [-6.051, -13.628, 12.696], [-2.005, -2.384, 12.618], [-6.143, -12.051, 13.312], [-7.25, -9.267, 13.31], [-8.318, -6.454, 13.336], [-2.162, -0.833, 13.309], [-1.087, -3.646, 13.321], [-5.064, -10.033, 13.267], [-6.16, -7.215, 13.271], [-7.241, -4.451, 13.256], [-4.008, -12.814, 13.263], [-8.307, -1.601, 13.304], [-10.18, -13.626, 13.212], [-2.902, -10.812, 13.228], [-3.997, -8.002, 13.235], [-6.196, -2.4, 13.202], [-5.081, -5.188, 13.231], [-3.259, -3.057, 15.109], [-5.241, -5.698, 15.736], [-6.442, -8.848, 15.862], [-8.636, -11.213, 15.09], [-8.754, -14.691, 15.118], [-8.197, -3.763, 15.895], [-10.16, -7.427, 15.438], [-3.48, -10.643, 15.742], [-4.44, -13.977, 15.9], [-0.687, -1.816, 18.241], [-2.213, -5.103, 17.816], [-3.924, -8.03, 18.12], [-5.541, -11.253, 18.186], [-7.024, -14.248, 18.022], [-5.631, -3.244, 18.027], [-7.454, -6.431, 18.131], [-9.107, -9.486, 18.082], [-10.247, -12.796, 17.9], [-3.378, -2.627, 20.477], [-4.948, -5.746, 20.477], [-6.517, -8.864, 20.477], [-8.087, -11.982, 20.477], [-9.657, -15.1, 20.477], [-8.329, -4.186, 20.477], [-9.899, -7.305, 20.477], [-3.136, -10.423, 20.477], [-4.706, -13.541, 20.477], [-0.902, -1.848, 22.954], [-2.472, -4.966, 22.954], [-4.042, -8.084, 22.954], [-5.611, -11.202, 22.954], [-7.181, -14.321, 22.954], [-5.854, -3.407, 22.954], [-7.423, -6.525, 22.954], [-8.993, -9.643, 22.954], [-10.562, -12.762, 22.954]]}, "work_of_adhesion_is_capped": "The calculated work to part is larger than the metal's own work of cohesion, so the work of adhesion is the latter. The work to part is the interface's, and a margin of under about 0.1 J/m² doesn't settle which would break first.", "notes_on_the_results": {"warnings": ["The first layer's atoms have moved sideways against one another by 0.6 Å in rms, so that layer has turned or rearranged under the rest of the film, and the results are for that structure. In PET-MAD this placing takes 1.16 J/m² to part, against a median of 1.14 for all 16."]}, "run_times": ["search of a film's placings with PET-MAD (156 atoms): 91 s on 16 vCPUs (Intel Xeon).", "r²SCAN+rVV10 relaxation of a slab, 5 runs (36 to 156 atoms): 22 to 292 s each on 16 vCPUs (AMD EPYC)."]}